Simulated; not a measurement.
{"formula": "Zr5CuBi3", "space_group": "P6_3/mcm", "property": "plasma frequency and Fermi velocity", "method": {"name": "r²SCAN", "program": "The DFT code and BoltzTraP2 26.3.1", "known_error": "In our tests on 28 metals, its plasma frequencies missed the measured ones by 13% in the median and were mostly too high, most of all in the magnets Fe and FeSn, at 1.7 and 2.6 times the measured."}, "notes": ["BoltzTraP2 interpolated the bands from 324 irreducible k-points. The sums over the Fermi surface are at 300 K, without spin–orbit coupling. The plasma frequency is Drude's, unscreened. All electrons are taken to have one mean free path λ, which isn't calculated. Correlations that make electrons heavier are left out."], "values": {"plasma_frequency_eV": 2.86, "rms_fermi_velocity_1e5_m_per_s": 3.87, "resistivity_times_mean_free_path_1e-16_ohm_m2": 24.5, "lowest_plasma_frequency_eV": 2.11, "highest_plasma_frequency_eV": 3.97, "resistivity_times_mean_free_path_along_best_axis_1e-16_ohm_m2": 13.3, "resistivity_times_mean_free_path_along_worst_axis_1e-16_ohm_m2": 42.2}, "structure": {"cell": {"a": 8.778, "c": 5.907}, "sites": [["Zr", "4d", "1/3", "2/3", 0], ["Zr", "6g", 0.2582, 0, 0.25], ["Cu", "2b", 0, 0, 0], ["Bi", "6g", 0.6137, 0, 0.25]], "relaxed_in": "r²SCAN", "starting_structure": "a measured one from the Crystallography Open Database"}, "ground_state": {"method": "r²SCAN", "program": "dft", "energy_above_hull_meV_per_atom": 0, "magnetic_order": "none"}, "notes_on_the_results": {"notes": ["The plasma frequency is 2.11 eV in the ab plane and 3.97 along c, with a root mean square of 2.86.", "The resistivity times λ is 42.2 × 10⁻¹⁶ Ω m² in the ab plane and 13.3 along c, with a harmonic mean of 24.5."]}, "run_times": {"this_property": ["r²SCAN single point with band energies, 7 runs (18 atoms, 175 k-points): from 11 s (bands at 30 k-points) to 49 s (bands at 320 k-points) on 16 vCPUs (AMD EPYC), summing to 3.8 min.", "BoltzTraP2, band interpolation and Boltzmann transport, 4 runs (18 atoms, 10 bands): from 3 s (30 irreducible k-points) to 4 s (324 irreducible k-points) on 4 vCPUs (Intel Xeon), summing to 13 s.", "Together these used 61 vCPU-minutes."]}}